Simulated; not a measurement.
{"formula": "Ga2O3", "space_group": "R-3c", "property": "a dopant's or impurity's charge states, levels and formation energy", "of": {"defect": "C on Ga's site"}, "series": ["Guests on Ga's site in Ga2O3 (R-3c)", "C on Ga's site in different crystals"], "results": {"r²SCAN": {"method": {"name": "r²SCAN supercell at one k-point, searched from several starting structures in PBEsol, corrected for its size, and set against HSE06's band edges, with the energies of the states that are stable or nearly so from a larger supercell of 190 atoms", "program": "VASP 6.6.1 for the supercells and the alignment of the band edges, and our DFT code for the host's permittivities, gap in HSE06 and competing phases, with our own scripts for the search, the relaxations and the size correction", "known_error": "As it's run here, 16 levels of single donors were 0.12 eV from measured ones on average, or 39% of their mean depth. It gave no value for 4 more, which may be the harder ones. The tests of the method as it's run here weren't blind: the calculation, and our rules for which values count, were refined after results on those cases had been seen, though nothing was fitted to them. With earlier builds and no larger supercell, a blind test missed our pass mark on 20 donors, whose depths were 0.15 eV from measured ones on average (75% of the mean depth). Formation energies were checked only for 8 interstitial 3d metals in Si, and were 0.43 eV (16%) from measured ones on average, and mostly too low.", "formation_energies": "They are VASP's, all lowered by 0.17 eV, which is our DFT code's difference from it on single points at a charge of +1, each with its own elements. That is because VASP's PAW files here are lighter."}, "values": {"host_band_gap_in_HSE06_eV": 4.64, "stable_charges": [1, 0], "transition_levels": [{"charges": "+1/0", "rests_on": "a hydrogen-like model with r²SCAN's band mass", "above_valence_band_eV": 4.62, "below_conduction_band_eV": 0.02, "kind": "shallow donor"}], "formation_energy_with_fermi_level_at_valence_band_top_eV": {"+1": -0.71, "0": 3.91, "-1": 9.16}, "formation_energy_with_fermi_level_in_mid_gap_eV": 1.61, "growth_for_these_energies": {"favours_the_defect": "most", "chemical_potentials_from_elements_at_0_K_eV": {"C": 0.0, "Ga": -2.11}, "in_equilibrium_with": ["elemental C", "solid CO₂ from the Materials Project"]}}, "bader_charges": {"method": "Bader's partition of r²SCAN's density in our DFT code, on VASP's structures and spins, in units of e. They are usually much smaller than formal charges.", "by_the_cell's_charge": {"+1": {"guest": 2.34, "atom_that_it_replaces": 2.01, "nearest_neighbours": [{"element": "O", "count": 3, "mean_charge": -1.28, "in_the_perfect_crystal": -1.34}]}}}, "second_code": {"method": "Our DFT code repeated the stable states in r²SCAN as single points on VASP's structures and spins, with its own PAW files and its own energies of the elements. It then searched each for a lower electronic state, with the spin free and the atoms held. The structures, the band edges, any change in a larger supercell and any hydrogen-like estimate are taken from the first calculation, so those aren't checked.", "formation_energy_from_the_elements_in_mid_gap": {"VASP_eV": 3.89, "dft_eV": 3.72, "difference_as_percent": -4.4}, "search_by_charge": {"+1": "It found no state more than 0.05 eV lower."}}}, "HSE06": {"method": {"name": "HSE06 supercell at one k-point, with the atoms relaxed from where r²SCAN left them after a search in PBEsol, and corrected for its size, with r²SCAN's changes of energy in a larger supercell of 190 atoms", "program": "Our DFT code, after the semilocal runs in VASP 6.6.1, with our own scripts for the search, the relaxations and the size correction", "known_error": "As it's run here, 19 levels of single donors were 0.10 eV from measured ones on average, or 32% of their mean depth. It gave no value for 1 more, which may be the harder ones. The tests of the method as it's run here weren't blind: the calculation, and our rules for which values count, were refined after results on those cases had been seen, though nothing was fitted to them. With an earlier build of VASP, no larger supercell and the atoms held, a blind test missed our pass mark on 20 donors, whose depths were 0.13 eV from measured ones on average (59% of the mean depth)."}, "values": {"host_band_gap_eV": 4.64, "stable_charges": [1, 0], "transition_levels": [{"charges": "+1/0", "rests_on": "a hydrogen-like model with r²SCAN's band mass", "above_valence_band_eV": 4.62, "below_conduction_band_eV": 0.02, "kind": "shallow donor"}]}}, "DD-RSH-CAM": {"method": {"name": "DD-RSH-CAM supercell at one k-point, with the atoms relaxed from where r²SCAN left them after a search in PBEsol, and corrected for its size, with r²SCAN's changes of energy in a larger supercell of 190 atoms", "program": "Our DFT code, after the semilocal runs in VASP 6.6.1, with our own scripts for the search, the relaxations and the size correction", "known_error": "As it's run here, 20 levels of single donors were 0.15 eV from measured ones on average, or 50% of their mean depth, and mostly too deep. The tests of the method as it's run here weren't blind: the calculation, and our rules for which values count, were refined after results on those cases had been seen, though nothing was fitted to them. With an earlier build of VASP, no larger supercell and the atoms held, a blind test missed our pass mark on 17 donors, whose depths were 0.19 eV from measured ones on average (79% of the mean depth)."}, "values": {"host_band_gap_eV": 5.89, "stable_charges": [1, 0], "transition_levels": [{"charges": "+1/0", "rests_on": "a hydrogen-like model with r²SCAN's band mass", "above_valence_band_eV": 5.87, "below_conduction_band_eV": 0.02, "kind": "shallow donor"}]}}}, "agreement": "The functionals r²SCAN, HSE06 and DD-RSH-CAM agree that this defect can turn positive (a donor level), and that it is stable at a charge of +1 and 0. A level counts here however deep it is, and needn't dope the crystal. The one level that can be compared is (+1/0): r²SCAN, HSE06 and DD-RSH-CAM make it shallow by the same hydrogen-like model, and differ by under 1% of the gap. These results aren't independent: the hybrids start from r²SCAN's structures and spins, or from each other's, and try no other charge, and r²SCAN takes HSE06's band edges.", "formation_energy_from_the_elements_in_mid_gap": {"about": "The guest comes from its element at 0 K, and any atom that it replaces returns to its own, so no compound limits their chemical potentials. The Fermi level is in the middle of HSE06's gap, and each method has its own lowest charge there. The elements have r²SCAN's structures and magnetic orders in each method, but for weak moments and moves worth under 0.05 eV, and any change that r²SCAN found in a larger supercell is added in each. Unless it's noted otherwise, the r²SCAN and rev-vdW-DF2 values are VASP's, shifted by our DFT code's difference from it on single points in r²SCAN. The HSE06 value comes from the same code and supercells as its levels, with no dispersion forces. The rev-vdW-DF2 value comes from single points in VASP on r²SCAN's structures and spins, at each charge within 0.5 eV of the lowest in r²SCAN. HSE06's and rev-vdW-DF2's formation energies haven't been checked against measurements.", "r²SCAN": {"program": "VASP, shifted towards our DFT code", "charge": 1, "energy_eV": 3.72}, "HSE06": {"program": "our DFT code", "charge": 1, "energy_eV": 3.38, "by_charge_with_fermi_level_at_valence_band_top_eV": {"+1": 1.06}}, "rev-vdW-DF2": {"program": "VASP, shifted towards our DFT code", "charge": 1, "energy_eV": 3.19}, "agreement": {"on_the_sign": "they agree", "spread_eV": 0.53, "spread_as_percent_of_the_mean_size": 15}}, "explaining_quantities": {"about": "These are for the first supercell, and the charges that came out stable, except those whose energy is only an estimate. Each functional relaxes from the last one's structure, and stops once it's predicted to gain under 8 meV more (16 in r²SCAN, after its first step), so distances may be a few hundredths of an Å off its own minimum, or still the last one's. One k-point can split bonds that should be equal, by as much as 6% for a soft centre in a narrow gap, and so a splitting of that size doesn't show a real distortion. A guest's move off its site may be false too. Orbitals are Kohn–Sham ones at the supercell's one k-point, which misses the band edges, and count from that functional's own valence-band top with no correction for the cell's charge, so they aren't transition levels. The nearest atoms needn't all be bonded.", "host_band_edges_on_r²SCAN's_structure_with_the_mean_potentials_aligned": {"r²SCAN": {"valence_band_top_eV": 0.0, "conduction_band_bottom_eV": 3.54}, "HSE06": {"valence_band_top_eV": -0.8, "conduction_band_bottom_eV": 3.83}}, "host_static_permittivity_in_r²SCAN_principal_values": [12.3, 12.3, 18.1], "r²SCAN": {"moments_and_shares": "within VASP's atomic spheres", "nearest_atoms_of_the_replaced_atom_Å": {"O": [1.93, 1.93, 1.93, 2.07, 2.07, 2.07]}, "by_charge": {"+1": {"nearest_atoms_Å": {"O": [1.3, 1.3, 1.3, 2.85, 2.85, 2.86]}, "guest_off_its_site_Å": 0.82, "largest_move_of_a_host_atom_Å": 0.46, "the_cell's_moment_μB": 0, "highest_filled_orbital": {"eV": 0.38, "percent_on_the_guest": 0}, "lowest_empty_orbital": {"eV": 4.54, "percent_on_the_guest": 3}}}}, "HSE06": {"moments_and_shares": "Hirshfeld's and Voronoi's, in our DFT code", "nearest_atoms_of_the_replaced_atom_Å": {"O": [1.93, 1.93, 1.93, 2.07, 2.07, 2.07]}, "by_charge": {"+1": {"nearest_atoms_Å": {"O": [1.29, 1.29, 1.29, 2.86, 2.86, 2.86]}, "guest_off_its_site_Å": 0.82, "largest_move_of_a_host_atom_Å": 0.47, "the_cell's_moment_μB": 0, "highest_filled_orbital": {"eV": 0.26, "percent_on_the_guest": 0}, "lowest_empty_orbital": {"eV": 5.68, "percent_on_the_guest": 2}}}}, "DD-RSH-CAM": {"moments_and_shares": "Hirshfeld's and Voronoi's, in our DFT code", "nearest_atoms_of_the_replaced_atom_Å": {"O": [1.93, 1.93, 1.93, 2.07, 2.07, 2.07]}, "by_charge": {"+1": {"nearest_atoms_Å": {"O": [1.28, 1.28, 1.28, 2.85, 2.85, 2.85]}, "guest_off_its_site_Å": 0.84, "largest_move_of_a_host_atom_Å": 0.47, "the_cell's_moment_μB": 0, "highest_filled_orbital": {"eV": 0.22, "percent_on_the_guest": 0}, "lowest_empty_orbital": {"eV": 7.02, "percent_on_the_guest": 1}}}}}, "structure": {"host": {"relaxed_in": "r²SCAN", "relaxed_by": "our DFT code", "cell": {"a": 4.986, "c": 13.444}, "sites": [["Ga", "12c", 0, 0, 0.1446], ["O", "18e", 0.3036, 0, 0.25]], "starting_structure": "a measured one from the Crystallography Open Database"}, "defect_in_r²SCAN": {"supercell_vectors_Å": [[-4.986, -8.635, 0.0], [-9.971, 0.0, 0.0], [-4.986, -2.878, -8.962]], "the_16_nearest_atoms_from_the_guest_by_charge_Å": {"+1": [["O", 0.63, -1.13, -0.02], ["O", -1.3, 0.02, -0.02], ["O", 0.66, 1.12, -0.02], ["O", -0.79, 1.56, -2.26], ["O", -0.95, -1.46, -2.26], ["O", 1.74, -0.1, -2.26], ["O", -0.8, -1.39, 2.36], ["O", 1.6, 0.0, 2.37], ["O", -0.81, 1.39, 2.37], ["Ga", -2.47, -1.49, -0.87], ["Ga", -0.06, 2.88, -0.87], ["Ga", 2.53, -1.4, -0.88], ["Ga", 0.0, 0.0, -3.12], ["Ga", 2.5, 1.35, 1.51], ["Ga", -0.08, -2.84, 1.51], ["Ga", -2.42, 1.5, 1.51]]}}}, "notes": {"on all the methods": ["Charges from +1 to −1 were calculated, in a supercell of 80 atoms whose images lie 10.0 Å apart. There, at one mean-value k-point, away from Γ, VASP relaxed 42 defect structures with PBEsol, and then, with r²SCAN, the best at each charge that the defect held. A relaxation stops, often at its first step in the second functional, once it is predicted to gain under 4 meV more in the first or 8 meV in the second (16 after its first step), and that gain is counted. One that runs out of steps may have up to 50 meV left. The size correction (after Kumagai and Oba) uses a static permittivity of 12.3 to 18.1 by axis. Of the structures in PBEsol, 24 began from random distortions, at charges of +1 and 0, and five of these came to no usable end. Where PBEsol left other forms near the best there, the lowest few were relaxed in r²SCAN too. Last, four in PBEsol began from the best structure of a nearby charge. That stage found no clearly lower state that is counted.", "Only the nearest neighbours are listed, so longer bonds may be left out.", "Every value leaves out spin–orbit coupling, which in r²SCAN hardly changes the host's gap.", "The host was relaxed with its symmetry kept. On a coarser k-mesh that both codes took, VASP's gap with the supercell's PAW files differs from our DFT code's in HSE06 by −0.019 eV (−0.4%), and in DD-RSH-CAM by −0.041 eV (−0.7%). The conduction-band bottom is set by our DFT code's gap, so depths below it from VASP's cells would change by as much against VASP's own.", "DD-RSH-CAM's share of exact exchange comes from the electronic permittivity in r²SCAN, and wasn't made self-consistent. Fitted to the screening in the random-phase approximation on r²SCAN's bands, its inverse range is 1.53 Å⁻¹.", "The search can still miss a lower structure. In 91 settled defects of a random sample, twelve further random starting structures at each charge that they held lowered the least energy at some Fermi level by over 0.1 eV in 11, in r²SCAN's first supercell. The median of those falls was 0.4 eV (17% of the gap), and the largest 1.9 eV. Counting unstable charges too, 27 of 424 states fell by over 0.1 eV. This record's values include no such further random structures.", "To scale any error here, 0.1 eV is 2.2% of this crystal's gap in HSE06. The tests and other runs of ours that the methods' notes cite mostly used earlier builds of the programs."], "on r²SCAN": ["Aligned by the mean electrostatic potential, HSE06's valence-band top lies 0.80 eV below r²SCAN's, and its conduction-band bottom 0.29 eV above r²SCAN's, whose gap is 3.54 eV with the supercell's settings. Unless it is said below, a deep level stays put while those edges move, so its depth changes by that edge's shift.", "With r²SCAN, VASP also relaxed the states that are stable or nearly so in a larger supercell, of 190 atoms whose images lie 13.3 Å apart, and corrected them likewise. That changed their energies by +0.10 eV at +1. The results include those changes, while the structures are the first cell's. Any other charge takes the change of the nearest one that was repeated. Counting from the valence-band top, the first cell alone gave (+1/0) shallow, about 0.018 eV from the conduction-band bottom by a hydrogen-like model.", "The level (+1/0) is shallow: no deeper state of its electron was found by a search that began in PBEsol, and a hydrogen-like model with a calculated band mass of 0.26 free-electron masses binds it by roughly 0.018 eV. No negative state was found to be stable in the gap (though the crossing (+1/−1) lies only 0.30 eV inside the conduction band).", "At a charge of +1, it has 3 O at 1.30 Å, where Ga had 6 O at 1.93 to 2.07 Å (of which 3 O are now 2.86 Å away), and lies 0.8 Å off the site.", "At a charge of −1 it or the atoms near it can rearrange, but the best such structure that was found misses being stable by 0.62 eV where it comes nearest: it has 3 O at 1.23 to 2.27 Å, where Ga had 6 O at 1.93 to 2.07 Å (of which 3 O are now 2.28 to 2.70 Å away), and lies 0.4 Å off the site.", "O₂ is taken as no richer than at 1000 K and 1 bar, and all else is at 0 K. With the Fermi level less than 0.71 eV above the valence-band top its energy is below zero, so it would form until it had pushed the Fermi level back.", "HSE06 often makes so wide a gap too narrow, by a few tenths of an eV or, in the widest, by over 2 eV, so levels may lie further from one edge or both than is given, and one just inside the true gap may be missed. The edges' error also passes into the formation energies of charged states, and of those with a shallow or localised carrier.", "The chemical potentials rest on energies at 0 K in r²SCAN, by our DFT code, of the elements, the host and any competing phases, each relaxed within its symmetry and searched for lower magnetic states in small cells. Those phases were picked from lists of known and predicted crystals by earlier calculations and learned potentials' estimates, so one may have been missed. Unmeasured cells that seem to be only the host with a little of the guest weren't counted.", "The potentials depend on a compound that is made of molecules, and is counted as a solid at 0 K. If it's a gas in a real growth, the defect's cost could differ by an eV or more."], "on HSE06": ["Our DFT code then relaxed the perfect cell and four of the defect's structures in HSE06, on the same lattice. The perfect cell's atoms hardly moved. The valence-band top and the gap of 4.64 eV are HSE06's by our DFT code for the crystal's own cell, whose atoms were relaxed likewise, but on a k-mesh and with its symmetry kept. That hardly changed the gap.", "At each structure's end our DFT code searched for a lower electronic state, with the net spin free. The atoms were held in that search, so it can miss a state that is lower only once they have moved. For the states that count it found none more than 0.03 eV lower.", "With r²SCAN, VASP also relaxed the states that are stable or nearly so in a larger supercell, of 190 atoms whose images lie 13.3 Å apart, and corrected them likewise. That changed their energies by +0.10 eV at +1. HSE06 wasn't run in that cell, and its energies at those charges are given the same changes. Any other charge takes the change of the nearest one that was repeated.", "As the Fermi level rises through the gap, the defect's charge goes from +1 to 0. (+1/0) is shallow: no deeper state of its electron was found, and a hydrogen-like model with a calculated band mass of 0.26 free-electron masses binds it by roughly 0.018 eV. No negative state was found to be stable in the gap (though the crossing (+1/−1) lies only 0.45 eV inside the conduction band).", "Counting from the valence-band top, the study from r²SCAN's energies, in the same gap, has (+1/0) shallow, about 0.018 eV from the conduction-band bottom by a hydrogen-like model.", "At a charge of +1, it has 3 O at 1.29 Å, where Ga had 6 O at 1.93 to 2.07 Å (of which 3 O are now 2.89 Å away), and lies 0.8 Å off the site.", "The defect's own relaxation in HSE06 gained 0.04 eV at +1, 0.02 eV at 0 and 0.12 eV at −1.", "A shallow level's depth isn't the hybrid's own, since the model takes the mass and permittivity that the study in r²SCAN used. HSE06 often makes so wide a gap too narrow, by a few tenths of an eV or, in the widest, by over 2 eV, so levels may lie further from one edge or both than is given, and one just inside the true gap may be missed."], "on DD-RSH-CAM": ["Our DFT code then relaxed the perfect cell and four of the defect's structures in DD-RSH-CAM, on the same lattice. The perfect cell's atoms moved by up to 0.01 Å, which gained 0.00 eV, and the defect's structures were given the same moves beforehand. The valence-band top and the gap of 5.89 eV are DD-RSH-CAM's by our DFT code for the crystal's own cell, whose atoms were relaxed likewise, but on a k-mesh and with its symmetry kept. That hardly changed the gap. DD-RSH-CAM's share of exact exchange falls from 100% at short range to 25% at long range, which is the inverse of the crystal's electronic permittivity, and is half way between at 0.3 Å.", "At each structure's end our DFT code searched for a lower electronic state, with the net spin free. The atoms were held in that search, so it can miss a state that is lower only once they have moved. For the states that count it found none more than 0.03 eV lower.", "With r²SCAN, VASP also relaxed the states that are stable or nearly so in a larger supercell, of 190 atoms whose images lie 13.3 Å apart, and corrected them likewise. That changed their energies by +0.10 eV at +1. DD-RSH-CAM wasn't run in that cell, and its energies at those charges are given the same changes. Any other charge takes the change of the nearest one that was repeated.", "As the Fermi level rises through the gap, the defect's charge goes from +1 to 0. (+1/0) is shallow: no deeper state of its electron was found, and a hydrogen-like model with a calculated band mass of 0.26 free-electron masses binds it by roughly 0.018 eV. No negative state was found to be stable in the gap (though the crossing (+1/−1) lies only 0.08 eV inside the conduction band).", "Counting from the valence-band top, the study from r²SCAN's energies, in HSE06's gap of 4.6 eV, has (+1/0) shallow, about 0.018 eV from the conduction-band bottom by a hydrogen-like model.", "At a charge of +1, it has 3 O at 1.28 Å, where Ga had 6 O at 1.93 to 2.07 Å (of which 3 O are now 2.91 Å away), and lies 0.8 Å off the site.", "At a charge of −1 it can rearrange, but the best such structure that was found misses being stable by 0.17 eV where it comes nearest: it has 1 O at 1.16 Å, where Ga had 6 O at 1.93 to 2.07 Å (of which 5 O are now 2.17 to 2.78 Å away), and lies 0.5 Å off the site.", "The defect's own relaxation in DD-RSH-CAM gained 0.09 eV at +1, 0.05 eV at 0 and 0.25 eV at −1.", "A shallow level's depth isn't the hybrid's own, since the model takes the mass and permittivity that the study in r²SCAN used. In our tests on oxides of Zn, Cd or main-group metals, DD-RSH-CAM's gap was usually wider than the measured one, in nine of them by 0.7 eV on average. So this gap may be too wide, and levels may lie nearer one edge or both than is given."]}, "run_times": ["HSE06 single point, with a search for lower states, in our DFT code (80 atoms): 14 s on one H200.", "HSE06 relaxation, with a search for lower states, in our DFT code, 5 runs (80 atoms): 15 to 21 s each on one H200.", "HSE06 band edges of the host in our DFT code (10 atoms): 11 s on 16 vCPUs (AMD EPYC).", "HSE06 relaxation of the host's own cell in our DFT code (10 atoms): 19 s on 8 vCPUs (AMD EPYC).", "DD-RSH-CAM single point, with a search for lower states, in our DFT code (80 atoms): 18 s on one H200.", "DD-RSH-CAM relaxation, with a search for lower states, in our DFT code, 5 runs (80 atoms): 13 to 28 s each on one H200.", "DD-RSH-CAM band edges of the host in our DFT code (10 atoms): 16 s on 16 vCPUs (AMD EPYC).", "DD-RSH-CAM relaxation of the host's own cell in our DFT code (10 atoms): 51 s on 8 vCPUs (AMD EPYC).", "DD-RSH-CAM band edges of the host in our DFT code (10 atoms): 34 s on 8 vCPUs (AMD EPYC).", "HSE06 single point of a reference in our DFT code, 2 runs (4 atoms): 24 to 37 s each on 8 vCPUs (AMD EPYC).", "r²SCAN single point, with a search for lower states, in our DFT code, 2 runs (80 atoms): 65 to 76 s each on 8 vCPUs (Intel Xeon).", "r²SCAN single point of a reference in our DFT code, 2 runs (4 atoms): 4 s each on 8 vCPUs (AMD EPYC)."]}